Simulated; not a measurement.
{"formula": "BaGe2P2", "space_group": "P4_2mc", "property": "vacancy", "of": {"defect": "P vacancy", "charge": 0}, "method": {"name": "r²SCAN supercell, relaxed in a fixed cell", "program": "dft", "known_error": "In 25 pure metals the vacancy's energy was 0.3 eV from the measured one on average and up to 1.1 eV off, and five vacancies other than O's in compounds with a gap were 0.2 to 1.1 eV too low; no alloy or metallic compound was checked, and of magnetic compounds only two oxides, whose O vacancies were 0.3 and 0.9 eV too high."}, "notes": ["It is in a supercell of 60 atoms that repeats every 10.8 Å.", "In the compound the chemical potential of P is at most its element's, and wherever it is lower, the vacancy costs less by as much.", "Only the neutral defect was calculated, though in a crystal with a gap a charged one may cost less."], "structure": {"cell": {"a": 7.66, "c": 8.54}, "sites": [["Ba", "2a", 0, 0, 0], ["Ba", "2c", 0, 0.5, 0.0287], ["Ge", "4e", 0.1666, 0.5, 0.6174], ["Ge", "4e", 0.3321, 0.5, 0.369], ["P", "8f", 0.2349, 0.2503, 0.7588]], "relaxed_in": "r²SCAN", "starting_structure": "a measured one from the Crystallography Open Database"}, "values": {"formation_energy_with_its_atom_put_in_its_element_eV": 1.81, "the_same_with_no_atom_moved_eV": 2.11, "element_as": "black P (space group Cmce; measured enthalpies usually start from red P or else from white P, which lies higher)", "change_of_net_moment_muB": 1.0}, "ground_state": {"method": "r²SCAN", "program": "dft", "energy_above_hull_meV_per_atom": 0, "magnetic_order": "none"}, "notes_on_the_results": {"notes": ["Relaxing moves the nearest atoms: 2 Ge by 0.17 to 0.32 Å inwards. The only distance that shortens by 0.4 Å or more, to under 3.6 Å, is Ge–Ge, from 3.58 to 3.11 Å.", "The crystal's gap in r²SCAN is 0.87 eV, and the vacancy leaves 1.0 electrons in it, about 0.3 eV above the valence band, and 1.0 empty states in it, about 0.6 eV above the valence band.", "A learned potential (PET-OMat) gave DFT its first guess, and found no other low minimum by pushing the atoms around this vacancy. From the undistorted crystal, DFT reached the same energy.", "The remaining notes are on the crystal's structure and ground state.", "At its size, the gap in r²SCAN is typically 20 to 40% too narrow, by our tests, and can be under half the real one."]}, "run_times": {"this_property": ["The learned potential PET-OMat, relaxations of a supercell with a vacancy (59 atoms, 1 defect position): 30 s on 16 vCPUs (Intel Xeon).", "r²SCAN relaxation in a fixed cell, 5 runs (9 k-points): from 59 s (60 atoms, 5 steps) to 2.3 min (59 atoms, spin-polarised, 4 steps) on 16 vCPUs (Intel Xeon), summing to 7.7 min.", "r²SCAN single point, 6 runs (59 atoms, spin-polarised): from 53 s (9 k-points) to 4.3 min (36 k-points) on 16 vCPUs (Intel Xeon), summing to 11 min.", "r²SCAN single point, 2 runs (20 atoms): 29 s (27 k-points) and 83 s (108 k-points) on 4 vCPUs (Intel Xeon).", "Together these used 5.4 vCPU-hours.", "Its runs, timed or not, include those on the perfect crystal, but not any shared ones behind its element's energy."]}}